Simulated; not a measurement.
{"material": "amorphous In₉₂W₈ oxide", "nominal_atomic_percent": {"In": 35.11, "O": 61.83, "W": 3.05}, "how_its_cells_were_made": "The learned potential PET-MAD-S 1.6 cooled 6 melts of about 100 atoms (starting temperature 3000 to 3500 K) at 66 to 76 K/ps, with its pressure corrected to DFT's, to 45% of their starting temperature, and then to 300 K in a few ps. VASP, in r²SCAN+rVV10 without spin, then relaxed each glass's atoms and volume at 0 K. Springs kept the hot anions from pairing. So fast a quench leaves more disorder than a real glass has, and the composition may really crystallise or unmix.", "cell": "Number 1 of 6. One cell's values scatter about the glass's.", "atoms_in_the_cell": {"In": 36, "O": 63, "W": 3}, "structure": {"method": "A learned potential's quench, last relaxed in r²SCAN+rVV10 by our DFT code.", "cubic_cell_side_angstrom": 11.043, "positions_angstrom": {"In": [[0.95, 0.24, 0.81], [5.02, 6.12, 4.26], [3.61, 5.52, 9.94], [7.69, 6.76, 6.93], [9.1, 9.25, 0.6], [9.22, 6.33, 9.87], [8.91, 3.67, 7.97], [2.14, 8.28, 4.04], [10.34, 3.12, 2.62], [5.49, 0.5, 5.52], [10.8, 10.47, 3.86], [7.54, 0.94, 2.56], [8.91, 0.84, 6.09], [4.49, 10.58, 2.2], [5.34, 4.16, 6.69], [8.93, 1.78, 10.43], [2.35, 1.43, 3.43], [5.17, 2.93, 3.38], [10.46, 6.26, 4.17], [7.65, 6.0, 2.15], [0.44, 3.71, 10.4], [2.07, 4.83, 2.71], [2.21, 8.47, 9.24], [3.06, 2.52, 8.13], [2.12, 10.96, 6.27], [8.06, 4.02, 4.68], [11.0, 0.15, 8.74], [0.44, 2.74, 5.68], [4.33, 7.45, 1.37], [6.47, 4.52, 10.09], [10.7, 8.39, 6.76], [4.65, 8.23, 6.82], [4.08, 2.34, 0.51], [8.08, 9.7, 8.38], [0.96, 8.0, 1.07], [5.92, 1.24, 8.6]], "O": [[4.73, 4.31, 0.28], [0.22, 5.78, 9.16], [4.21, 8.82, 8.89], [10.97, 8.41, 4.7], [4.41, 4.18, 4.87], [9.23, 7.71, 8.1], [0.67, 6.46, 6.34], [6.16, 7.48, 2.84], [9.52, 2.54, 4.73], [1.6, 1.08, 7.95], [5.89, 9.9, 3.75], [2.9, 0.67, 1.32], [10.16, 7.5, 0.25], [7.15, 2.55, 9.64], [9.26, 4.92, 2.98], [7.35, 3.51, 6.56], [9.51, 3.84, 10.02], [6.53, 4.66, 3.35], [4.13, 10.22, 6.39], [2.31, 1.93, 5.44], [2.64, 6.59, 8.26], [10.99, 0.58, 5.61], [5.68, 1.44, 1.63], [1.03, 9.71, 10.4], [4.83, 2.04, 6.98], [6.36, 10.48, 9.56], [1.35, 9.32, 7.53], [10.89, 9.72, 1.83], [0.39, 1.26, 2.68], [2.46, 4.24, 6.91], [3.26, 3.1, 2.41], [1.89, 10.34, 4.23], [4.91, 4.49, 8.64], [9.43, 1.65, 8.06], [6.84, 1.86, 4.31], [0.12, 1.56, 10.48], [1.05, 6.81, 2.86], [7.76, 5.61, 0.21], [7.82, 5.4, 8.56], [9.2, 10.68, 10.07], [6.45, 8.28, 8.01], [5.14, 9.34, 0.53], [7.58, 8.3, 10.33], [10.95, 3.98, 7.29], [7.07, 0.2, 6.96], [3.61, 7.48, 5.19], [7.57, 8.4, 5.34], [8.7, 7.78, 2.88], [5.26, 6.94, 10.49], [7.67, 10.0, 1.87], [4.12, 1.56, 9.66], [0.69, 4.08, 1.33], [3.76, 5.98, 2.62], [2.55, 7.14, 11.0], [8.63, 10.53, 4.16], [3.03, 8.9, 2.19], [2.19, 4.01, 9.44], [8.95, 5.79, 5.56], [0.63, 4.26, 4.13], [4.31, 0.92, 3.85], [9.72, 10.18, 7.28], [8.9, 2.02, 1.49], [5.77, 6.31, 6.24]], "W": [[1.25, 5.38, 7.65], [7.5, 8.97, 3.66], [5.8, 8.72, 9.96]]}}, "density": {"method": "The volume that VASP's r²SCAN+rVV10 gave after the learned potential's quench.", "known_error": "It was 4% from the measured density (root mean square) in 45 oxide glasses and dense films.", "g_per_cm3": 7.02}, "thermal_conductivity": {"method": "Calculated by the harmonic theory of Allen and Feldman, in r²SCAN+rVV10 without spin, by our plane-wave PAW DFT code. That relaxed the cell's atoms again at its volume, to 0.003 eV/Å, and found its force constants by perturbation theory, at 500 eV and Γ. They were interpolated to 4×4×4 wavevectors, with the long-ranged forces of the Born charges. A mode's diffusivity sums its couplings to the others by the heat flux, and we gave that sum's delta function a Gaussian's standard deviation of 0.95 meV, which is four spacings of the lower half of the modes. The modes have Bose–Einstein statistics, and the structure is frozen at every temperature. Anharmonicity, the long free paths of sound waves, any electrons' heat and a film's interfaces are left out.", "known_error": "It usually reads low, and it failed its check on films. For about 55 bulk oxide glasses at room temperature, it gave a median 0.8 of the measured value, and 0.65 to 1.1 for eight in ten. About a quarter of those were measured as diffusivities, which we multiplied by our own heat capacities. For 19 oxide and nitride films the median was 0.8 too, but that range was 0.5 to 1.6, and it predicted the changes between one laboratory's films no better than assuming none. In–Zn and In–Ga–Zn oxides read 0.45 to 0.75, and no oxide of Hf or Zr could be checked. Other temperatures are nearly unchecked, and the cold values can be much lower still, as Si₃N₄'s was at 100 K.", "at_300_k_w_per_m_k": 0.776, "along_x_y_and_z_at_300_k_w_per_m_k": [0.816, 0.775, 0.739], "by_temperature_w_per_m_k": {"100 K": 0.446, "150 K": 0.58, "200 K": 0.671, "250 K": 0.733, "300 K": 0.776, "400 K": 0.828, "500 K": 0.856, "600 K": 0.873}}, "dielectric_response": {"method": "Perturbation theory in r²SCAN+rVV10 by our DFT code, on a shifted 2×2×2 mesh, with the ions' part from the harmonic modes at Γ. One soft mode can dominate that part in a cell.", "known_error": "These weren't themselves checked against measurements. In 356 oxide cells both constants were a median 2% above those of a method in VASP, whose static constant erred by about 25% against measured oxides. That one was 1.6 to 1.8 times too high for five of nine films with much La or Zr, and only 0.4 to 0.6 of the four highest measured constants, those of Nb₂O₅, SrTa₂O₆, LaLuO₃ and a bismuth borate.", "electronic_dielectric_constant": 4.55, "static_dielectric_constant": 27.9, "mean_born_charges_e": {"In": 3.33, "O": -2.21, "W": 6.52}}, "run_times": ["r²SCAN+rVV10 relaxation, perturbation theory with a field and Allen–Feldman sums in our DFT code (102 atoms): 665 s on 16 vCPUs (AMD EPYC)."]}